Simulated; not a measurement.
{"formula": "AgHg2AlS4", "space_group": "I-42m", "property": "point defect", "of": {"defect": "S vacancy"}, "method": {"name": "DD-RSH-CAM supercell at one k-point, with the atoms held where r²SCAN left them after a search in PBEsol, and corrected for its size", "program": "VASP 6.6.1, with our DFT code for the band gap and the permittivities, and pydefect 0.10.1 for the correction", "known_error": "Seven anion vacancies' levels were 0.2 eV from measured ones on average."}, "notes": ["Charges from +2 to 0 were calculated, in a supercell of 48 atoms whose images lie 10.8 Å apart. There, at one mean-value k-point, away from Γ, VASP relaxed seven defect structures with PBEsol, and then, with r²SCAN, the best at each charge that the defect held. A relaxation stops, often at its first step in the second functional, once it is predicted to gain under 4 meV more in the first or 8 meV in the second, and that gain is counted. One that runs out of steps may have up to 50 meV left. The size correction (after Kumagai and Oba) uses a static permittivity of 12.3 to 17.8 by axis.", "The remaining notes are on the crystal's structure and ground state.", "r²SCAN puts Cu's and Ag's filled d levels too high, so such a compound's gap is typically 0.6 to 1.1 eV too narrow, and can close."], "caution": "Some of these results are doubtful; see the notes after them.", "structure": {"cell": {"a": 5.837, "c": 11.056}, "sites": [["Ag", "2a", 0, 0, 0], ["Hg", "4d", 0, 0.5, 0.25], ["Al", "2b", 0, 0, 0.5], ["S", "8i", 0.2283, 0.2283, 0.3865]], "relaxed_in": "r²SCAN", "starting_structure": "a calculated one, made by putting other elements into a structure from the Materials Project or the Crystallography Open Database and relaxing it with the learned potential PET-OMat"}, "values": {"host_band_gap_eV": 1.99, "stable_charges": [2, 0], "further_charges_may_be_stable": true, "transition_levels": [{"charges": "+2/0", "above_valence_band_eV": 1.33, "below_conduction_band_eV": 0.66}]}, "ground_state": {"method": "r²SCAN", "program": "our DFT code", "energy_above_hull_meV_per_atom": 22, "magnetic_order": "none"}, "notes_on_the_results": {"notes": ["VASP then ran DD-RSH-CAM on two of the defect's structures and on the perfect cell, with the atoms held. Those are the states that were stable in r²SCAN or might become so, and the hybrid hasn't tested any other charge. The valence-band top is the perfect cell's highest level, moved by r²SCAN's step from its k-point to the true top, and the gap of 2.0 eV is DD-RSH-CAM's by our DFT code. These values leave out spin–orbit coupling, which narrows the ground state's gap by 0.03 eV. DD-RSH-CAM's share of exact exchange falls from 100% at short range to 14% at long range, which is the inverse of the crystal's electronic permittivity, and is half way between at 0.4 Å.", "As the Fermi level rises through the gap, the defect's charge goes from +2 to 0. (+2/0) lies 1.33 eV above the valence-band top and 0.66 eV below the conduction-band bottom. It takes more than one electron at once (negative U), and there the charge +1 lies 0.63 eV higher by a hydrogen-like estimate. No negative state was found to be stable in the gap.", "Counting from the valence-band top, the study from r²SCAN's energies, in HSE06's gap of 1.6 eV, has (+2/0) at 0.85 eV. That puts (+2/0) 0.72 eV below HSE06's conduction-band bottom.", "At a charge of +2, its nearest Al (at first 2.26 Å away) moves about 0.7 Å outwards, its 2 nearest Hg (at first 2.56 Å away) move about 0.7 Å outwards, and its nearest Ag (at first 2.57 Å away) moves about 0.6 Å outwards. At a charge of 0, its nearest Al (at first 2.26 Å away) moves about 0.55 Å outwards, its 2 nearest Hg (at first 2.56 Å away) move about 0.8 Å inwards, and its nearest Ag (at first 2.57 Å away) moves about 0.3 Å inwards.", "No run was made at a negative charge, since the search stops where PBEsol shows no level of the defect's own for more electrons, so such a state isn't ruled out."]}, "run_times": {"this_property": ["Our DFT code, r²SCAN DFPT permittivity and Born charges with their ground state (8 atoms, 147 k-points, 8×8×8 k-mesh for the density and further k-points of its own for the field's response): 31 s on 16 vCPUs (AMD EPYC).", "Our DFT code, RPA@r²SCAN dielectric matrix at one q-point with its ground state (8 atoms, 4 k-points, 786 empty bands, 150 eV screening cutoff): 12 s on 16 vCPUs (AMD EPYC).", "Our DFT code, DD-RSH-CAM single point (8 atoms, 75 k-points): 35 s on 16 vCPUs (AMD EPYC).", "Our DFT code, DD-RSH-CAM's screened stand-in single point with band energies (8 atoms, 75 k-points, bands at 2 k-points): 53 s on 16 vCPUs (AMD EPYC).", "Our DFT code, HSE06 single point with band energies (8 atoms, 75 k-points, bands at 2 k-points): 39 s on 16 vCPUs (AMD EPYC).", "Our DFT code, r²SCAN single point with band energies (8 atoms, 5×5×5 k-mesh, bands at 4 k-points): 10 s on 4 vCPUs (AMD EPYC).", "Our DFT code, r²SCAN DFPT Γ-point phonons, permittivity and Born charges with their ground state (8 atoms, 147 k-points, 8×8×8 k-mesh for the density and further k-points of its own for the field's response): 38 s on 16 vCPUs (AMD EPYC).", "Our DFT code, r²SCAN DFPT Γ-point phonons with their ground state (8 atoms, 432 k-points): 45 s on 16 vCPUs (AMD EPYC).", "pydefect, finite-size charge corrections, 6 runs: 2 s each on 4 vCPUs, summing to 12 s.", "Its runs, timed or not, include those on the perfect crystal, and the semilocal search for the defect's structures."]}}